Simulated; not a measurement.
{"formula": "BaPdTe", "space_group": "I4_1md", "property": "point defect", "of": {"defect": "interstitial H"}, "method": {"name": "r²SCAN+rVV10 supercell at one k-point, searched from several starting structures in PBEsol, corrected for its size, and set against HSE06's band edges", "program": "VASP 6.6.1, with our DFT code for the band edges and the permittivity, and pydefect 0.10.1 for the correction", "known_error": "Hydrogen's levels were 0.07 eV from measured ones on average in eight semiconductors; formation energies were 0.5 eV off for Schottky and Frenkel pairs, nearly all in halides, and a like calculation of neutral oxygen vacancies was 0.8 eV off."}, "notes": ["Charges from +1 to −1 were calculated, in a supercell of 54 atoms whose images lie 12.8 Å apart. There, at one mean-value k-point, away from Γ, VASP relaxed eleven defect structures with PBEsol, and then, with r²SCAN+rVV10, the best at each charge that the defect held. A relaxation stops, often at its first step in the second functional, once it is predicted to gain under 4 meV more in the first or 8 meV in the second, and that gain is counted. One that runs out of steps may have up to 50 meV left. The size correction (after Kumagai and Oba) uses a static permittivity of 16.5 to 17.1 by axis.", "This method can miss carriers that trap themselves on low-spin Co in its oxides, so it may miss one on Pd here, and a shallow level may in truth be deep.", "H₂ is taken as no richer than at 1000 K and 1 bar, and all else is at 0 K.", "Only its likeliest places were calculated, so a lower one may have been missed. Only the nearest neighbours are listed, so longer bonds may be left out.", "The remaining notes are on the crystal's structure and ground state.", "Without spin–orbit coupling, a narrow gap in r²SCAN+rVV10 of a compound of Sb, Te, Hg or Tl can be too wide as well as too narrow."], "structure": {"cell": {"a": 4.625, "c": 16.292}, "sites": [["Ba", "4a", 0, 0, 0], ["Pd", "4a", 0, 0, 0.4178], ["Te", "4a", 0, 0, 0.584]], "relaxed_in": "r²SCAN+rVV10", "starting_structure": "a calculated one from the Alexandria database"}, "values": {"host_band_gap_eV": 1.07, "stable_charges": [0, -1], "transition_levels": [{"charges": "0/-1", "above_valence_band_eV": 0.02, "below_conduction_band_eV": 1.06, "kind": "shallow acceptor"}], "formation_energy_with_fermi_level_at_valence_band_top_eV": {"+1": 1.2, "0": 1.12, "-1": 1.14}, "formation_energy_with_fermi_level_in_mid_gap_eV": 0.6, "growth_for_these_energies": {"favours_the_defect": "most", "chemical_potentials_from_elements_at_0_K_eV": {"H": -0.71}, "in_equilibrium_with": ["H₂ gas at 1000 K and 1 bar"]}}, "ground_state": {"method": "r²SCAN+rVV10", "program": "our DFT code", "energy_above_hull_meV_per_atom": 60, "magnetic_order": "none"}, "notes_on_the_results": {"notes": ["Aligned by the mean electrostatic potential, HSE06's valence-band top lies 0.31 eV below r²SCAN+rVV10's, and its conduction-band bottom 0.18 eV above r²SCAN+rVV10's, whose gap is 0.59 eV with the supercell's settings. These values leave out spin–orbit coupling, which hardly changes the ground state's gap. Unless it is said below, a deep level stays put while those edges move, so its depth changes by that edge's shift.", "The level (0/−1) is shallow: no deeper state of its hole was found by a search that began in PBEsol, and a hydrogen-like model with a calculated band mass of 0.36 free-electron masses binds it by roughly 0.017 eV. No positive state was found to be stable in the gap (though the crossing (+1/−1) lies only 0.03 eV inside the valence band).", "At a charge of −1, it has 2 Pd at 1.91 Å.", "At a charge of +1 it or the atoms near it can rearrange, but the best such structure that was found misses being stable by 0.08 eV where it comes nearest: it has 1 Pd at 1.58 Å.", "The remaining notes are on the crystal's structure and ground state.", "Another structure of this formula, one from Alexandria in space group P6_3/mmc, lies 11 meV per atom below the crystal."]}, "run_times": {"this_property": ["Our DFT code, r²SCAN single point, 2 runs (6 atoms): 8 s (75 k-points) and 12 s (243 k-points) on 4 vCPUs (AMD EPYC).", "Our DFT code, r²SCAN single point with band energies, 3 runs (6 atoms, 147 k-points): from 10 s (bands at 9 k-points) to 23 s (bands at 87 k-points) on 4 vCPUs, summing to 43 s.", "Our DFT code, HSE06 single point with band energies (6 atoms, 147 k-points, bands at 5 k-points): 2.5 min on 16 vCPUs (AMD EPYC).", "Our DFT code, HSE06 single point (6 atoms, 147 k-points): 64 s on 16 vCPUs (Intel Xeon).", "Our DFT code, r²SCAN DFPT Γ-point phonons, permittivity and Born charges with their ground state (6 atoms, 243 k-points, further k-points of its own for the field's response): 82 s on 16 vCPUs (AMD EPYC).", "pydefect, finite-size charge corrections, 11 runs: 2 to 3 s each on 4 vCPUs (AMD EPYC), summing to 26 s.", "Its runs, timed or not, include those on the perfect crystal, and any on an element, but not those behind its hull of competing phases."]}}